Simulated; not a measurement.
{"formula": "Sr7Ru6O21", "space_group": "R3", "property": "Mössbauer parameters", "of": {"nucleus": "99Ru"}, "method": {"name": "r²SCAN", "program": "dft", "known_error": "In our tests its isomer shifts missed 11 measured ones by 0.06 mm/s on average, of a range of 1.9."}, "notes": ["The parameters are for atoms at rest. Velocities are for the γ ray of 89.4 keV. The coupling is eQVzz, for the excited level's tabulated quadrupole moment Q of +231 mb (Stone, IAEA, INDC(NDS)-0833, 2021). A site's number counts its element's sites in the structure's order.", "The hyperfine field rests on the calculated magnetic order, leaves out its orbital and dipolar parts, which can be as large, and isn't given as a value. In our tests on two oxides, with parallel spins, it was 0.9 and 2.9 times the measured one.", "The isomer shift is against Ru metal, from the density at the nucleus by a straight line that is fitted to the measured shifts of 11 sites. Four of those are complex ions, which we calculated in salts of our own choice. We haven't compared this nucleus's calculated couplings with measured ones.", "The gradients are those of the magnetic state, whose order, uneven filling of the orbitals or slight distortion can give a site a gradient or an asymmetry that the structure's symmetry forbids.", "The gradient at Ru depends on how its open d shell is filled, which spin–orbit coupling, left out here, can change. In our tests on four salts of Fe with nearly degenerate d orbitals, the splittings were mostly 1.6 to 3 times too large.", "The remaining notes are on the crystal's structure and ground state.", "Without a U, r²SCAN can turn an insulating oxide or halide with moments into a metal.", "r²SCAN can give a metal moments that are too large, or that the real one lacks, and can choose the wrong order."], "caution": "The crystal's structure or ground state is in some doubt; see the notes after the results.", "structure": {"cell": {"a": 5.566, "c": 47.293}, "sites": [["Sr", "3a", 0, 0, 0], ["Sr", "3a", 0, 0, 0.0852], ["Sr", "3a", 0, 0, 0.2323], ["Sr", "3a", 0, 0, 0.468], ["Sr", "3a", 0, 0, 0.6156], ["Sr", "3a", 0, 0, 0.7021], ["Sr", "3a", 0, 0, 0.8503], ["Ru", "3a", 0, 0, 0.1601], ["Ru", "3a", 0, 0, 0.3055], ["Ru", "3a", 0, 0, 0.3956], ["Ru", "3a", 0, 0, 0.5405], ["Ru", "3a", 0, 0, 0.7788], ["Ru", "3a", 0, 0, 0.9222], ["O", "9b", 0.0034, 0.5333, 0.991], ["O", "9b", 0.004, 0.4616, 0.6107], ["O", "9b", 0.0035, 0.5483, 0.4705], ["O", "9b", 0.1215, 0.3348, 0.1841], ["O", "9b", 0.1241, 0.7883, 0.5641], ["O", "9b", 0.128, 0.3361, 0.4234], ["O", "9b", 0.1371, 0.8003, 0.0431]], "relaxed_in": "r²SCAN", "starting_structure": "a guess, made by putting other elements into another crystal's structure, and relaxing or resizing it with learned potentials"}, "values": {"sites": {"Ru1": {"isomer_shift_mm_per_s": -0.3, "quadrupole_coupling_mm_per_s": -0.04, "Vzz_1e21_V_per_m2": -0.47, "asymmetry": 0, "Vzz_axis": "along c", "contact_hyperfine_field_T": null}, "Ru2": {"isomer_shift_mm_per_s": 0.07, "quadrupole_coupling_mm_per_s": -0.15, "Vzz_1e21_V_per_m2": -1.96, "asymmetry": 0, "Vzz_axis": "along c", "contact_hyperfine_field_T": null}, "Ru3": {"isomer_shift_mm_per_s": 0.07, "quadrupole_coupling_mm_per_s": -0.14, "Vzz_1e21_V_per_m2": -1.84, "asymmetry": 0, "Vzz_axis": "along c", "contact_hyperfine_field_T": null}, "Ru4": {"isomer_shift_mm_per_s": -0.22, "quadrupole_coupling_mm_per_s": 0.0, "Vzz_1e21_V_per_m2": -0.031, "asymmetry": 0, "Vzz_axis": "along c", "contact_hyperfine_field_T": null}, "Ru5": {"isomer_shift_mm_per_s": -0.1, "quadrupole_coupling_mm_per_s": -0.07, "Vzz_1e21_V_per_m2": -0.95, "asymmetry": 0, "Vzz_axis": "along c", "contact_hyperfine_field_T": null}, "Ru6": {"isomer_shift_mm_per_s": -0.02, "quadrupole_coupling_mm_per_s": -0.02, "Vzz_1e21_V_per_m2": -0.3, "asymmetry": 0, "Vzz_axis": "along c", "contact_hyperfine_field_T": null}}, "mean_isomer_shift_mm_per_s": -0.09}, "ground_state": {"method": "r²SCAN", "program": "dft", "energy_above_hull_meV_per_atom": 4, "magnetic_order": "ferrimagnetic"}, "notes_on_the_results": {"notes": ["At Ru1 the calculation gives a contact hyperfine field of −35.0 T, counted as positive along the crystal's net spin moment.", "At Ru2 the calculation gives a contact hyperfine field of −39.5 T, counted as positive along the crystal's net spin moment.", "At Ru3 the calculation gives a contact hyperfine field of +41.1 T, counted as positive along the crystal's net spin moment.", "At Ru4 the calculation gives a contact hyperfine field of −32.2 T, counted as positive along the crystal's net spin moment.", "At Ru5 the calculation gives a contact hyperfine field of −41.8 T, counted as positive along the crystal's net spin moment.", "At Ru6 the calculation gives a contact hyperfine field of +44.0 T, counted as positive along the crystal's net spin moment.", "By Löwdin's projections, Ru2's d orbitals hold 6.05 electrons, and dxy + dx²−y² − (dxz + dyz)/2 − dz² is −0.07, with z along the axis of Vzz; Ru3's d orbitals hold 6.04 electrons, and dxy + dx²−y² − (dxz + dyz)/2 − dz² is −0.06, with z along the axis of Vzz; Ru5's d orbitals hold 6.08 electrons, and dxy + dx²−y² − (dxz + dyz)/2 − dz² is −0.04, with z along the axis of Vzz. These counts move charge from anions to cations, so they compare only between sites with like neighbours, and to about 0.03 electron. A positive imbalance makes Vzz more positive, but uneven p orbitals, which aren't counted, often outweigh it.", "The remaining notes are on the crystal's structure and ground state.", "The crystal's structure is within 0.1 Å of space group R32.", "The crystal's relaxation began in space group R-3 with 34 atoms in the primitive cell, and didn't keep that symmetry.", "The ground state leaves out spin–orbit coupling, which is strong on Ru, and can change or remove the moments, and with them the order and any gap."]}, "run_times": {"this_property": ["r²SCAN single point with electric field gradients, 2 runs (34 atoms, spin-polarised): 56 s (128 k-points) and 1.8 min (324 k-points) on 16 vCPUs (AMD EPYC).", "r²SCAN single point (34 atoms, 324 k-points, spin-polarised): 2.6 min on 16 vCPUs (AMD EPYC).", "Together these used 85 vCPU-minutes."]}}